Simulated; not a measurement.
{"formula": "Zr4IrC2", "space_group": "Cmcm", "property": "Bader charges", "method": {"name": "r²SCAN, with Bader's analysis of the density", "program": "our DFT code", "known_error": "In our tests on over 100 crystals, our DFT code's and VASP's mean charges of an element differed by 0.01 e in the median, and by about 0.3 e at most, in perchlorates, where our DFT code's match a calculation with all the electrons."}, "notes": ["Sites are numbered by element in the order of the structure's list, and are given only where an element's atoms differ by 0.05 e or more.", "A Bader charge is not an oxidation state: in a salt it's usually smaller, and in an alloy it also counts how the atoms share the space.", "Our own script averages the atoms' charges, and gives any maximum of the density on a bond between two like atoms of a non-metal or metalloid to those atoms.", "Electrons between the atoms, as in an electride, count as an atom's unless the density has a maximum there.", "The values leave out spin–orbit coupling."], "structure": {"cell": {"a": 3.375, "b": 11.258, "c": 12.02}, "sites": [["Zr", "4a", 0, 0, 0], ["Zr", "4c", 0, 0.4316, 0.25], ["Zr", "8f", 0, 0.2697, 0.6081], ["Ir", "4c", 0, 0.1101, 0.25], ["C", "8f", 0, 0.3656, 0.0596]], "relaxed_in": "r²SCAN", "starting_structure": "a calculated one from the Alexandria database"}, "values": {"mean_charges_e": {"Zr": 1.67, "Ir": -2.43, "C": -2.13}, "charges_of_unlike_sites_e": {"Zr1": 1.86, "Zr2": 1.41, "Zr3": 1.71}, "mean_basin_volumes_Å3": {"Zr": 13.8, "Ir": 28.4, "C": 15.4}}, "ground_state": {"method": "r²SCAN", "program": "our DFT code", "energy_above_hull_meV_per_atom": 50, "magnetic_order": "none"}, "run_times": {"this_property": ["Our DFT code, r²SCAN single point with Bader charges (14 atoms, 450 k-points): 17 s on 16 vCPUs (AMD EPYC)."]}}